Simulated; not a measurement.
{"formula": "CaCuAgIn", "space_group": "F-43m", "property": "plasma frequency and Fermi velocity", "method": {"name": "r²SCAN", "program": "The DFT code and BoltzTraP2 26.3.1", "known_error": "In our tests on 28 metals, its plasma frequencies missed the measured ones by 13% in the median and were mostly too high, most of all in the magnets Fe and FeSn, at 1.7 and 2.6 times the measured."}, "notes": ["BoltzTraP2 interpolated the bands from 220 irreducible k-points. The sums over the Fermi surface are at 300 K, without spin–orbit coupling. The plasma frequency is Drude's, unscreened. All electrons are taken to have one mean free path λ, which isn't calculated. Correlations that make electrons heavier are left out."], "values": {"plasma_frequency_eV": 6.49, "rms_fermi_velocity_1e5_m_per_s": 8.84, "resistivity_times_mean_free_path_1e-16_ohm_m2": 10.9}, "structure": {"cell": {"a": 6.836}, "sites": [["Ca", "4a", 0, 0, 0], ["Cu", "4c", 0.25, 0.25, 0.25], ["Ag", "4d", 0.75, 0.75, 0.75], ["In", "4b", 0.5, 0.5, 0.5]], "relaxed_in": "r²SCAN", "starting_structure": "a calculated one from the Alexandria database"}, "ground_state": {"method": "r²SCAN", "program": "dft", "energy_above_hull_meV_per_atom": 133, "magnetic_order": "none"}, "notes_on_the_results": {"notes": ["On their own k-mesh, these sums have 0.41 states per eV and atom at the Fermi level."]}, "run_times": {"this_property": ["r²SCAN single point with band energies, 5 runs (4 atoms, 8×8×8 k-mesh): from 7 s (bands at 45 k-points) to 21 s (bands at 320 k-points) on 4 vCPUs (AMD EPYC), summing to 65 s.", "BoltzTraP2, band interpolation and Boltzmann transport, 3 runs (4 atoms, 4 bands): from 9 s (220 irreducible k-points) to 11 s (104 irreducible k-points) on 4 vCPUs (Intel Xeon), summing to 30 s.", "Together these used 6.3 vCPU-minutes."]}}